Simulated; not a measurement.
{"formula": "KCuPaS4", "space_group": "P2_1/m", "property": "band gap", "method": {"name": "HSE06, without phonons or spin–orbit coupling, but for the values that name the coupling", "program": "dft", "known_error": "In our tests HSE06 closed several narrow gaps, of up to 0.3 eV, and an optical one of 0.75 eV. A zero can also be false where the real crystal has a lower symmetry."}, "notes": ["The calculation keeps the crystal's symmetry, so it could miss a gap that needs orbitals or charges to order, or atoms to pair.", "The remaining notes are on the crystal's structure and ground state.", "Few compounds of Pa have been made, so a missing competing phase is likelier than usual."], "values": {"band_gap_eV": 0.0, "band_gap_with_spin_orbit_eV": 0.0}, "structure": {"cell": {"a": 6.641, "b": 5.644, "c": 8.864, "beta": 107.83}, "sites": [["K", "2e", 0.2476, 0.25, 0.4476], ["Cu", "2e", 0.7394, 0.25, 0.8241], ["Pa", "2e", 0.2322, 0.25, 0.938], ["S", "2e", 0.9309, 0.25, 0.0836], ["S", "2e", 0.9472, 0.25, 0.6667], ["S", "4f", 0.4812, 0.5171, 0.7973]], "relaxed_in": "r²SCAN", "starting_structure": "a calculated one from the Alexandria database"}, "ground_state": {"method": "r²SCAN", "program": "dft", "energy_above_hull_meV_per_atom": 27, "band_gap_eV": 0.0, "band_gap_with_spin_orbit_eV": 0.0, "magnetic_order": "none"}, "notes_on_the_results": {"notes": ["When HSE06 is made self-consistent with spin–orbit coupling, there is still no gap."]}, "run_times": {"this_property": ["HSE06 single point with band energies (14 atoms, 48 k-points, bands at 8 k-points): 3.0 min on 16 vCPUs (AMD EPYC).", "HSE06 single point (14 atoms, 48 k-points): 1.8 min on 16 vCPUs (Intel Xeon).", "r²SCAN+SOC single point with band energies (14 atoms, 90 k-points, with a search for the band edges over many further k-points): 16 s on 16 vCPUs (AMD EPYC).", "HSE06+SOC single point with band energies (14 atoms, 48 k-points, bands at 1 k-point): 21 min on 32 vCPUs (Intel Xeon).", "Together these used 12 vCPU-hours."]}}